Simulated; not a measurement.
{"formula": "CsBaCoF6", "space_group": "Imma", "property": "effective masses", "method": {"name": "r²SCAN+U without spin–orbit coupling or phonons, as the bare bands' conductivity masses, averaged over each edge's carriers at 300 K", "program": "The DFT code and BoltzTraP2 26.3.1"}, "notes": ["A carrier's mass is the harmonic mean over directions.", "The distance to the next band is the least at one k-point, among the states within 0.1 eV of the edge.", "The moments are held in their order, which a real crystal may have lost at 300 K. Another order, even of nearly the same energy, can halve or double a heavy mass.", "Values are capped at 50 mₑ. A heavier mass is only rough, and the interpolation's noise can make it far too light.", "These masses can depend strongly on the U, and with the same U two codes differed by a quarter in one of our tests. Real carriers in such a crystal may hop as small polarons, which are left out.", "Coordinates of k are in the reciprocal axes of the conventional cell.", "The remaining notes are on the crystal's structure and ground state.", "In our tests on five chlorides and bromides, the gap in r²SCAN with a U was up to 1.5 eV too narrow. We have tested no fluoride, whose gap may be several eV too narrow.", "r²SCAN+U can choose the wrong magnetic order, or give one to a crystal that really has none."], "caution": "Some of these results are doubtful; see the notes after them.", "values": {"electron_mass_mₑ": "over 50", "electron_masses_by_direction_mₑ": {"along a": "over 50", "along c": "over 50", "along b": "over 50"}, "electron_density_of_states_mass_mₑ": 27, "effective_density_of_conduction_states_at_300_K_per_cm3": 3.4e+21, "conduction_bottom_at": "zone-boundary point k = (0.5, 0, 0.5)", "distance_to_the_next_conduction_band_of_its_spin_eV": 0.03, "hole_mass_mₑ": 19, "hole_masses_by_direction_mₑ": {"along c": 14, "along b": 17, "along a": 30}, "hole_density_of_states_mass_mₑ": 9.5, "effective_density_of_valence_states_at_300_K_per_cm3": 7.4e+20, "valence_top_at": "zone-boundary point k = (0.5, 0, 0.5)", "distance_to_the_next_valence_band_of_its_spin_eV": 0.09}, "structure": {"cell": {"a": 7.628, "b": 8.501, "c": 10.402}, "sites": [["Cs", "4e", 0, 0.25, 0.5925], ["Ba", "4a", 0, 0, 0], ["Co", "4c", 0.25, 0.25, 0.25], ["F", "4e", 0, 0.25, 0.1865], ["F", "4e", 0, 0.25, 0.8716], ["F", "16j", 0.21, 0.0903, 0.3727]], "relaxed_in": "r²SCAN+U (U = 2.3 eV on Co)", "starting_structure": "a calculated one from the Alexandria database"}, "ground_state": {"method": "r²SCAN+U", "program": "dft", "energy_above_hull_meV_per_atom": 31, "magnetic_order": "antiferromagnetic"}, "notes_on_the_results": {"notes": ["The conduction band comes within 0.02 eV of its bottom at the zone-boundary point k = (0.5, 0, 0.5) too.", "Electrons, whose edge lies at the zone-boundary point k = (0.5, 0, 0.5): 61 mₑ along a, 290 along c and 440 along b, with a harmonic mean of 140. Their band comes within 0.02 eV of that edge at the zone-boundary point k = (0.5, 0, 0.5), where the gap counts as direct. Their density-of-states mass, with all bands and valleys, is 26.6 mₑ. At the edge's own wavevector, the next band of its spin lies 0.05 eV higher. Among the states within 0.1 eV of the edge, that vertical distance falls to about 0.03 eV.", "The gap of these bands, 2.39 eV, is well under HSE06's, 4.03, but HSE06 can overstate the gaps of such compounds, so either may be the nearer."], "on_the_method": {"known_error": "We have no test on magnets or on bands as narrow as its electrons' and holes', whose masses depend strongly on the functional and the U, and whose real carriers often hop as small polarons."}}, "run_times": {"this_property": ["r²SCAN+U single point with band energies, 4 runs (18 atoms, 5×5×5 k-mesh, spin-polarised): from 41 s (bands at 46 k-points) to 2.2 min (bands at 320 k-points) on 16 vCPUs (Intel Xeon), summing to 5.8 min.", "BoltzTraP2, band interpolation and Boltzmann transport (18 atoms, 12 bands, 218 irreducible k-points): 6 s on 4 vCPUs (AMD EPYC).", "Together these used 93 vCPU-minutes."]}}